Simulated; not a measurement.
{"material": "amorphous Ni₆₄Zr₁₉Ti₁₇", "nominal_atomic_percent": {"Ni": 64.0, "Ti": 17.0, "Zr": 19.0}, "how_its_cells_were_made": "The learned potential PET-MAD-S 1.6 cooled 6 melts of about 100 atoms (starting temperature 1800 to 2100 K) at 14 to 16 K/ps, with its pressure corrected to DFT's, to 45% of their starting temperature, and then to 300 K in a few ps. VASP, in r²SCAN at one k-point, without spin, then relaxed each glass's atoms and volume at 0 K. So fast a quench leaves more disorder than a real glass has, and the composition may really crystallise or unmix.", "cell": "Number 1 of 6. One cell's values scatter about the glass's.", "atoms_in_the_cell": {"Ni": 64, "Ti": 17, "Zr": 19}, "structure": {"method": "A learned potential's quench, relaxed in r²SCAN by VASP.", "cubic_cell_side_angstrom": 11.096, "positions_angstrom": {"Ni": [[6.12, 3.3, 5.61], [8.71, 0.38, 8.42], [9.45, 4.17, 0.7], [10.88, 10.8, 6.99], [3.06, 8.68, 3.61], [9.87, 0.25, 4.77], [10.23, 10.69, 2.51], [0.32, 6.42, 6.51], [2.76, 6.17, 6.63], [10.77, 0.71, 0.56], [8.68, 9.13, 8.89], [3.0, 5.86, 10.65], [7.19, 8.44, 10.81], [5.21, 1.32, 4.67], [10.24, 5.47, 10.09], [6.18, 10.5, 0.78], [10.73, 4.17, 5.3], [7.61, 1.37, 5.57], [6.75, 8.45, 7.12], [9.2, 2.02, 1.79], [4.83, 5.78, 1.27], [1.32, 5.76, 8.66], [1.75, 10.51, 1.95], [3.78, 9.8, 0.63], [0.66, 1.69, 5.45], [2.04, 9.22, 10.16], [4.55, 9.36, 7.46], [7.12, 6.2, 6.18], [10.91, 4.34, 2.8], [0.94, 5.32, 0.87], [9.5, 7.7, 10.68], [6.06, 10.17, 5.07], [3.24, 2.14, 8.85], [10.85, 8.57, 5.63], [5.61, 5.35, 10.13], [0.44, 2.99, 0.86], [2.77, 1.4, 3.89], [8.48, 4.43, 2.78], [8.59, 8.8, 1.61], [3.0, 1.6, 6.19], [3.97, 3.54, 11.03], [7.75, 2.57, 7.92], [7.32, 8.11, 4.69], [4.8, 2.69, 2.39], [3.83, 6.14, 3.53], [2.13, 8.51, 6.19], [8.3, 3.92, 5.65], [1.56, 3.5, 4.14], [3.72, 10.49, 5.41], [7.01, 2.6, 3.5], [8.13, 6.82, 2.92], [4.3, 3.28, 7.08], [5.16, 6.85, 8.04], [0.82, 7.15, 10.55], [7.01, 1.22, 9.82], [7.87, 4.34, 9.73], [9.01, 7.49, 6.81], [4.79, 5.33, 5.96], [10.87, 10.72, 9.41], [0.71, 1.85, 8.26], [5.59, 3.0, 9.27], [0.58, 8.5, 2.85], [4.03, 10.51, 9.49], [2.81, 1.85, 1.47]], "Ti": [[0.02, 9.26, 0.53], [0.65, 1.63, 2.74], [1.51, 3.74, 10.0], [10.3, 6.61, 1.77], [9.77, 1.93, 6.78], [4.77, 1.17, 10.83], [2.88, 7.76, 8.47], [3.87, 3.59, 4.59], [4.91, 7.77, 10.51], [6.45, 4.56, 7.67], [9.3, 6.03, 4.84], [6.37, 9.91, 9.13], [9.43, 2.52, 4.06], [9.49, 8.8, 3.79], [3.78, 4.86, 8.66], [7.57, 6.95, 8.85], [2.75, 4.26, 1.96]], "Zr": [[4.37, 11.01, 2.74], [1.36, 6.3, 4.2], [6.24, 5.2, 3.68], [9.77, 2.39, 9.89], [1.83, 0.73, 10.6], [5.83, 8.25, 2.37], [2.27, 10.76, 7.67], [5.46, 0.97, 7.33], [6.85, 2.98, 0.85], [7.55, 6.05, 0.61], [8.43, 10.06, 6.35], [8.6, 10.75, 11.09], [1.58, 3.82, 6.86], [2.59, 7.57, 1.42], [4.71, 7.84, 5.43], [11.0, 8.27, 8.34], [9.66, 4.93, 7.73], [7.59, 0.07, 3.14], [1.25, 10.41, 4.57]]}}, "density": {"method": "The volume that VASP's r²SCAN gave after the learned potential's quench.", "known_error": "Against 31 measured amorphous metals it was 3% high on average, and its root-mean-square error in a change was 9%.", "g_per_cm3": 7.66}, "resistivity": {"method": "Calculated by the Kubo–Greenwood formula, in r²SCAN without spin, by our plane-wave PAW DFT code, at 500 eV on a shifted 3×3×3 mesh. The formula's delta function is broadened to a half-width of 0.1 eV at 1/e of its height. The conductivity is averaged over the axes. The structure is VASP's relaxed one, with no thermal motion, so the temperature enters only by the Fermi function. Spin–orbit coupling, localisation beyond the cell, and a real sample's impurities, voids and surfaces are left out.", "known_error": "It narrowly missed our bar on 93 measured amorphous metals with under 40% of Mn, Fe and Co. It was about 10% low on average, and the root-mean-square error of the logarithm was 26% (32% among films), against 53% for one constant. By a split made afterwards, the 71 that are based on transition metals give 21% against 28%, with 83% of clearly different pairs in the right order, where our bar is 85%. All ten that measure over 300 µΩ cm came out at 0.4 to 0.7 of that. Only one of the 93 held nitrogen, and none was a boride or phosphide of an early transition metal.", "at_300_k_microohm_cm": 161.0, "at_other_broadenings_microohm_cm": {"0.05 eV": 166.0, "0.2 eV": 161.0, "0.4 eV": 166.0}, "notes_on_the_results": {"cautions": ["Among the checked alloys that were calculated at 100 to 200 µΩ cm, one constant did as well as this method (22%), so a small difference from another such alloy may not be real."]}}, "density_of_states": {"method": "Our sums over the same levels, in r²SCAN without spin, by our plane-wave PAW DFT code, each broadened by exp(−x²/s²) with s = 0.15 eV, and counting both spins.", "known_error": "It wasn't checked against measurements. A measured Sommerfeld coefficient is larger than the bare one, by the electrons' coupling to vibrations and spins.", "at_the_fermi_level_per_ev_and_atom": 0.78}, "run_times": ["r²SCAN ground state and Kubo–Greenwood sums in our DFT code (100 atoms): 302 s on 16 vCPUs (AMD EPYC)."]}